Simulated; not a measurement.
{"formula": "CsLu7S11", "space_group": "Cmce", "property": "relaxed structure and ground state", "method": {"name": "BLYP", "program": "dft", "in_general": "The crystal is relaxed with density functional theory in a plane-wave PAW code, using BLYP, a GGA functional, with spin. DFT starts from a learned potential's guess (PET-MAD or PET-OMat) where that lies near the starting structure, and from the starting structure too where the guess goes far. A few collinear magnetic orders are tried wherever a moment survives, and the relaxation keeps the starting symmetry unless such an order lowers it. All this is at 0 K, for perfectly ordered crystals, without zero-point energy, spin–orbit coupling, a Hubbard U or long-range dispersion forces."}, "structure": {"cell": {"a": 15.674, "b": 13.639, "c": 19.185}, "sites": [["Cs", "8f", 0, 0.0911, 0.0945], ["Lu", "8c", 0.25, 0.25, 0], ["Lu", "8d", 0.3778, 0, 0], ["Lu", "8f", 0, 0.0959, 0.676], ["Lu", "16g", 0.1276, 0.1754, 0.3257], ["Lu", "16g", 0.2445, 0.0787, 0.8411], ["S", "8e", 0.25, 0.2637, 0.25], ["S", "8f", 0, 0.0719, 0.4086], ["S", "8f", 0, 0.2402, 0.2487], ["S", "16g", 0.1276, 0.1589, 0.5825], ["S", "16g", 0.1322, 0.1737, 0.9152], ["S", "16g", 0.1301, 0.0027, 0.7443], ["S", "16g", 0.2406, 0.0862, 0.4176]], "relaxed_in": "BLYP", "starting_structure": "a measured one from the Crystallography Open Database", "before_relaxation": {"space_group": "Cmce", "cell": {"a": 15.228, "b": 13.357, "c": 18.777}, "sites": [["Cs", "8f", 0, 0.0896, 0.0911], ["Lu", "8c", 0.25, 0.25, 0], ["Lu", "8d", 0.3768, 0, 0], ["Lu", "8f", 0, 0.0969, 0.6758], ["Lu", "16g", 0.1271, 0.1743, 0.3265], ["Lu", "16g", 0.2432, 0.0795, 0.8411], ["S", "8e", 0.25, 0.2638, 0.25], ["S", "8f", 0, 0.0742, 0.4089], ["S", "8f", 0, 0.2363, 0.246], ["S", "16g", 0.1264, 0.1603, 0.5821], ["S", "16g", 0.1277, 0.1727, 0.9165], ["S", "16g", 0.1295, 0.0023, 0.7449], ["S", "16g", 0.2438, 0.0862, 0.4177]]}}, "values": {"volume_Å3_per_atom": 26.98, "density_g_per_cm3": 5.54, "formation_energy_eV_per_atom": -2.097, "band_gap_eV": 2.13, "least_direct_gap_eV": 2.18, "magnetic_order": "none"}, "measured": ["Measured at an unlisted temperature: a = 15.228 Å, b = 13.357 Å and c = 18.777 Å (Lin et al., Inorganic Chemistry, 2012; COD 4328906). The relaxed volume is 7.4% larger. In the measured cell, the relaxed fractional coordinates put every atom within 0.08 Å of its measured place."], "notes_on_the_results": {"notes": ["Relaxed CsLu₇S₁₁: space group Cmce, 76 atoms in the primitive cell, 26.98 Å³ per atom, 5.54 g/cm³", "Neighbours: Cs has 11 S at 3.59 to 4.17 Å. Lu1, Lu2 and Lu4 have 6 S at 2.64 to 2.92 Å [LuS₆ octahedron, uneven bonds, angles 81 to 97°]. Lu3 has 6 S at 2.64 to 2.82 Å [LuS₆ octahedron, angles 83 to 98°]. Lu5 has 6 S at 2.61 to 2.78 Å [LuS₆ octahedron, angles 84 to 100°]. S1 has 4 Lu (2 at 2.69 and 2 at 2.77 Å). S2 has 5 Lu (2 at 2.78, 1 at 2.81 and 2 at 2.92 Å). S3 has 3 Lu at 2.64 Å and 1 Cs at 3.59 Å. S4 and S6 have 4 Lu at 2.69 to 2.82 Å and 1 Cs at 3.92 to 3.96 Å. S5 has 3 Lu (1 at 2.61, 1 at 2.67 and 1 at 2.68 Å) and 2 Cs at 4.17 Å. S7 has 4 Lu at 2.70 to 2.78 Å and 1 Cs at 4.07 Å. The shortest Lu–Lu distance is 3.50 Å.", "Formation energy: −2.097 eV per atom, from bcc Cs (space group Im-3m), hcp Lu (space group P6_3/mmc) and orthorhombic S₈ (space group Fddd).", "Magnetism: no moments survive from a start with parallel spins.", "Band gap (BLYP): 2.13 eV, indirect, from Γ to the zone-boundary point k = (1, 0, 0). The least direct gap is 2.18 eV, at the zone-boundary point k = (1, 0, 0). Here k is in the reciprocal axes of the conventional cell."]}, "run_times": {"this_calculation": ["The learned potential PET-MAD, first guess at the structure, which DFT may not use (76 atoms): 10 s on 4 vCPUs (Intel Xeon).", "BLYP single point, 2 runs (76 atoms): 54 s (8 k-points, spin-polarised) and 95 s (18 k-points) on 16 vCPUs.", "BLYP relaxation (76 atoms, 8 k-points, 6 steps): 52 s on 16 vCPUs (Intel Xeon).", "BLYP single point with band energies, 2 runs (76 atoms, 8 k-points): 59 s (bands at 13 k-points) and 62 s (bands at 8 k-points) on 16 vCPUs (AMD EPYC).", "Together these used 87 vCPU-minutes."]}}